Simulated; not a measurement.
{"formula": "Cd3SiO5", "space_group": "P4/nmm", "property": "point defect", "of": {"defect": "interstitial O"}, "method": {"name": "HSE06 supercell at one k-point, with the atoms held where r²SCAN left them after a search in PBEsol, and corrected for its size", "program": "VASP 6.6.1, with our DFT code for the band gap and the permittivities, and pydefect 0.10.1 for the correction"}, "notes": ["Charges from +2 to −2 were calculated, in a supercell of 72 atoms whose images lie 10.0 Å apart. There, at one mean-value k-point, away from Γ, VASP relaxed 18 defect structures with PBEsol, and then, with r²SCAN, the best at each charge that the defect held. A relaxation stops, often at its first step in the second functional, once it is predicted to gain under 4 meV more in the first or 8 meV in the second, and that gain is counted. One that runs out of steps may have up to 50 meV left. The size correction (after Kumagai and Oba) uses a static permittivity of 9.4 to 19.2 by axis.", "Each charge's spin was chosen at a k-point that splits degenerate levels, and in PBEsol unless another came close there, so a higher one may be the true one. Only its likeliest places were calculated, so a lower one may have been missed. Only the nearest neighbours are listed, so longer bonds may be left out.", "The remaining notes are on the crystal's structure and ground state.", "The gap of an oxide of Zn, Cd, In or tetravalent Sn in r²SCAN is often half the real one."], "caution": "Some of these results are doubtful; see the notes after them.", "values": {"host_band_gap_eV": 2.52, "stable_charges": [1, 0], "transition_levels": [{"charges": "+1/0", "above_valence_band_eV": 1.24, "below_conduction_band_eV": 1.27}]}, "structure": {"origin_choice": 2, "cell": {"a": 6.827, "c": 4.997}, "sites": [["Cd", "2c", 0.25, 0.25, 0.4647], ["Cd", "4d", 0, 0, 0], ["Si", "2b", 0.75, 0.25, 0.5], ["O", "2c", 0.25, 0.25, 0.8938], ["O", "8i", 0.25, 0.5607, 0.3008]], "relaxed_in": "r²SCAN", "starting_structure": "a calculated one from the Materials Project"}, "ground_state": {"method": "r²SCAN", "program": "our DFT code", "energy_above_hull_meV_per_atom": 1, "magnetic_order": "none"}, "notes_on_the_results": {"notes": ["VASP then ran HSE06 on five of the defect's structures and on the perfect cell, with the atoms held. Those are the states that were stable in r²SCAN or might become so, and the hybrid hasn't tested any other charge. The valence-band top is the perfect cell's highest level, moved by r²SCAN's step from its k-point to the true top, and the gap of 2.5 eV is HSE06's by our DFT code.", "As the Fermi level rises through the gap, the defect's charge goes from +1 to 0. (+1/0) lies 1.24 eV above the valence-band top and 1.27 eV below the conduction-band bottom. No negative state was found to be stable in the gap (though the crossing (0/−2) lies only 0.10 eV inside the conduction band).", "Counting from the valence-band top, the study from r²SCAN's energies, in the same gap, has (+1/0) at 1.19 eV.", "At a charge of 0, it has 1 O at 1.52 Å, and one O atom has moved 0.8 Å away from it. At a charge of +1, with one unpaired electron and 93% of the atoms' spin on two O, it has 1 O at 1.35 Å, and one O atom has moved 0.7 Å away from it.", "At a charge of +2, HSE06 leaves a force of 1.5 eV/Å, net of any in the perfect cell, on an atom of a localised state that misses being stable by 0.31 eV, so that state might gain up to some tenths of an eV by relaxing.", "HSE06 often makes so wide a gap too narrow, by a few tenths of an eV or, in the widest, by over 2 eV, so levels may lie further from one edge or both than is given, and one just inside the true gap may be missed."], "on_the_method": {"known_error": "This sort of defect wasn't checked systematically, but donors' levels deeper than 0.1 eV were 0.3 eV from measured ones on average, and anion vacancies' 0.5 eV."}}, "run_times": {"this_property": ["Our DFT code, r²SCAN single point (18 atoms, 48 k-points): 8 s on 4 vCPUs (Intel Xeon 6975P-C).", "Our DFT code, HSE06 single point with band energies (18 atoms, 54 k-points, bands at 1 k-point): 34 s on 16 vCPUs (AMD EPYC).", "Our DFT code, r²SCAN single point with band energies (18 atoms, 108 k-points, bands at 4 k-points): 18 s on 4 vCPUs (AMD EPYC).", "Our DFT code, r²SCAN DFPT Γ-point phonons, permittivity and Born charges with their ground state (18 atoms, 72 k-points, further k-points of its own for the field's response): 83 s on 16 vCPUs (AMD EPYC).", "pydefect, finite-size charge corrections, 28 runs: 2 to 5 s each on 4 vCPUs, summing to 64 s.", "Its runs, timed or not, include those on the perfect crystal, and the semilocal search for the defect's structures."]}}